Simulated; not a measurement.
{"formula": "MgHgSe2", "space_group": "P3m1", "property": "point defect", "of": {"defect": "Hg on Se's site", "site": ["Se", "1b", "1/3", "2/3", 0.106]}, "method": {"name": "r²SCAN+rVV10 supercell at one k-point, searched from several starting structures in PBEsol, corrected for its size, and set against HSE06's band edges", "program": "VASP 6.6.1, with our DFT code for the band edges and the permittivity, and pydefect 0.10.1 for the correction"}, "notes": ["Charges from +2 to −4 were calculated, in a supercell of 48 atoms whose images lie 11.0 Å apart. There, at one mean-value k-point, away from Γ, VASP relaxed 19 defect structures with PBEsol, and then, with r²SCAN+rVV10, the best at each charge that the defect held. A relaxation stops, often at its first step in the second functional, once it is predicted to gain under 4 meV more in the first or 8 meV in the second, and that gain is counted. One that runs out of steps may have up to 50 meV left. The size correction (after Kumagai and Oba) uses a static permittivity of 10.8 to 13.1 by axis.", "Only the nearest neighbours are listed, so longer bonds may be left out.", "The remaining notes are on the crystal's structure and ground state.", "Without spin–orbit coupling, a narrow gap in r²SCAN+rVV10 of a compound of Sb, Te, Hg or Tl can be too wide as well as too narrow."], "caution": "Some of these results are doubtful; see the notes after them.", "values": {"host_band_gap_eV": 1.15, "stable_charges": [2, 0], "further_charges_may_be_stable": true, "transition_levels": [{"charges": "+2/0", "above_valence_band_eV": 0.81, "below_conduction_band_eV": 0.33}], "formation_energy_with_fermi_level_at_valence_band_top_eV": {"+2": 0.98, "+1": 2.06, "0": 2.6}, "formation_energy_with_fermi_level_in_mid_gap_eV": 2.13, "growth_for_these_energies": {"favours_the_defect": "most", "chemical_potentials_from_elements_at_0_K_eV": {"Hg": 0.0, "Se": -0.51}, "in_equilibrium_with": ["the phases into which the crystal would decompose, in its place", "elemental Hg", "solid HgSe from the Materials Project"]}, "opposite_growth": {"chemical_potentials_from_elements_at_0_K_eV": {"Hg": -0.44, "Se": -0.07}, "in_equilibrium_with": ["the phases into which the crystal would decompose, in its place", "solid HgSe from the Materials Project", "solid MgSe from the Materials Project", "solid MgSe₂ from the Materials Project"], "adds_to_formation_energy_eV": 0.88}, "capture_of_a_carrier": {"charge_before": 1, "captures": "electron", "zero_phonon_line_eV": 0.6, "relaxation_energy_eV": 0.57, "mean_phonon_energy_meV": 14, "huang_rhys_factor": 41.8, "classical_barrier_to_nonradiative_capture_eV": 0.0, "emission_peak_if_radiative_eV": null, "emission_width_at_300_K_eV": null}}, "structure": {"cell": {"a": 4.279, "c": 6.94}, "sites": [["Mg", "1a", 0, 0, 0], ["Hg", "1b", "1/3", "2/3", 0.4892], ["Se", "1a", 0, 0, 0.6283], ["Se", "1b", "1/3", "2/3", 0.106]], "relaxed_in": "r²SCAN+rVV10", "starting_structure": "a calculated one from the Open Quantum Materials Database"}, "ground_state": {"method": "r²SCAN+rVV10", "program": "our DFT code", "energy_above_hull_meV_per_atom": 38, "magnetic_order": "none"}, "notes_on_the_results": {"notes": ["Aligned by the mean electrostatic potential, HSE06's valence-band top lies 0.27 eV below r²SCAN+rVV10's, and its conduction-band bottom 0.22 eV above r²SCAN+rVV10's, whose gap is 0.66 eV with the supercell's settings. These values leave out spin–orbit coupling, which narrows the ground state's gap by 0.09 eV. Unless it is said below, a deep level stays put while those edges move, so its depth changes by that edge's shift.", "The level (+2/0) takes more than one electron at once (negative U), and there the charge +1 lies 0.27 eV higher.", "At a charge of 0, it has 2 Mg at 2.76 to 2.83 Å, 2 Hg at 3.03 to 3.36 Å and 2 Se at 3.20 to 3.32 Å, where Se had 3 Mg at 2.58 Å and 1 Hg at 2.66 Å (of which 1 Mg is now 3.56 Å away), and lies 1.4 Å off the site, and one Hg atom has moved 1.7 Å off its site. At a charge of +2, it has 3 Mg at 2.92 to 2.99 Å, 3 Se at 3.30 to 3.38 Å and 1 Hg at 3.36 Å, where Se had 3 Mg at 2.58 Å and 1 Hg at 2.66 Å (of which 1 Hg is now 4.38 Å away), and lies 1.0 Å off the site.", "These energies put the crystal 38 meV per atom above its competing phases of other formulas, so it is taken as level with them, which narrows the chemical potentials' range or fixes them.", "At a charge of +1 the defect can capture an electron from the conduction-band bottom, which frees 0.60 eV. The atoms then move, by 14.7 amu^½ Å in mass-weighted distance, and give 0.57 eV to phonons, so the emission peaks at 0.03 eV. Of that relaxation, 0.10 eV is the correction for the cell's size, mostly for the ions' polarisation beyond it. The motion and its forces are only those within the cell. By the forces that set off that motion, the phonons' mean energy is 14 meV, and so the Huang–Rhys factor is 42. That makes the band 0.21 eV wide at half its height in the cold, and 0.41 eV at 300 K. The two states' parabolas cross 0.00 eV up, which is the classical barrier to capture without light. Any error in HSE06's gap passes into these energies. This capture is at the level (+1/0), 0.54 eV above the valence-band top and 0.60 eV below the conduction-band bottom. That isn't among the levels above, since the state at a charge of +1 misses being stable by 0.27 eV where it comes nearest. In that state, with one unpaired electron and 63% of the atoms' spin on two Hg and one Se, it has 3 Mg at 2.92 to 3.10 Å, 2 Hg at 2.99 to 3.33 Å and 2 Se at 3.10 to 3.24 Å, where Se had 3 Mg at 2.58 Å and 1 Hg at 2.66 Å, and lies 1.2 Å off the site, and one Hg atom has moved 1.0 Å towards the defect's site. Stiff modes rule the phonons' mean energy, so the Huang–Rhys factor is a lower bound. By these energies so much of what the capture frees goes to phonons that it would hardly give light, so its peak and width are only for information. In our tests in GaN, this method's emission peaks were 0.15 to 0.9 eV too low.", "It didn't settle on every site, so a lower one may have been missed.", "A separate search, for the crystal's doping limits, found this defect lower, with a formation energy at the valence-band top of −0.52 eV at a charge of +2 and 3.08 eV at −1, though perhaps on another site. So a stable charge or a level may be missing or wrong here.", "Another form of this crystal is 3 meV per atom lower, so this one may be unstable to a distortion that this supercell can't hold."], "on_the_method": {"known_error": "This sort of defect wasn't checked systematically, but donors' levels deeper than 0.1 eV were 0.4 eV from measured ones on average, and anion vacancies' 0.6 eV; formation energies were 0.5 eV off for Schottky and Frenkel pairs, nearly all in halides, and a like calculation of neutral oxygen vacancies was 0.8 eV off."}}, "run_times": {"this_property": ["Our DFT code, r²SCAN single point, 2 runs (4 atoms): 5 s (108 k-points) and 10 s (450 k-points) on 4 vCPUs (AMD EPYC).", "Our DFT code, r²SCAN single point with band energies, 2 runs (4 atoms, 243 k-points): 5 s (bands at 4 k-points) and 13 s (bands at 173 k-points) on 4 vCPUs (AMD EPYC).", "Our DFT code, HSE06 single point (4 atoms, 196 k-points): 22 s on 16 vCPUs (AMD EPYC).", "Our DFT code, r²SCAN single point with band energies (4 atoms, 240 k-points, bands at 4 k-points): 7 s on 4 vCPUs (AMD EPYC).", "Our DFT code, r²SCAN DFPT Γ-point phonons, permittivity and Born charges with their ground state (4 atoms, 450 k-points, further k-points of its own for the field's response): 26 s on 16 vCPUs (AMD EPYC).", "pydefect, finite-size charge corrections, 19 runs: 2 to 3 s each on 4 vCPUs, summing to 39 s.", "Its runs, timed or not, include those on the perfect crystal, and any on an element, but not those behind its hull of competing phases."]}}